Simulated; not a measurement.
{"formula": "La2Rh4PtSn3", "space_group": "P-4m2", "property": "optical response and colour of a metal", "method": {"name": "r²SCAN", "program": "dft", "known_error": "In our tests on 21 metals, its reflectance near 633 nm missed the measured one by 4 percentage points in the median, but by 19 to 28 in copper, TiN and AuAl₂, and in an earlier test by 38 in VN."}, "notes": ["The spectrum is that of independent particles, without local fields or spin–orbit coupling. The free electrons' damping isn't calculated, but taken as 0.1 eV. The transitions between bands are smeared by 0.1 eV, and their lifetimes, which would smooth peaks and dips, are left out.", "A reflectance is a flat surface's at normal incidence, and the colour is that of its mirror reflection in daylight. They and ε are means over polarisations. The film is free-standing and has that mean ε, and the sunlight is AM1.5G. The sphere is far smaller than the wavelength, and a value for a range is a mean over photon energy.", "r²SCAN misplaces the f levels of La, so the transitions from or to them are unreliable.", "The lowest plasmon is taken as the first energy at which ε₁ rises through zero with an ε₂ under 2, or under 5 if that zero is sharp. The strongest peak of energy loss can lie far higher. Over 8 eV ε₁ often grazes zero, so the plasmon can be many eV wide, and another zero could have counted. Its energy hasn't been tested against measurement."], "values": {"unscreened_plasma_energy_of_free_electrons_eV": 3.17, "least_unscreened_plasma_energy_over_polarisations_eV": 1.97, "polarisation_of_plasmon_and_onset": "across c", "lowest_plasmon_eV": 11.75, "interband_onset_eV": null, "reflectance_percent": {"450 nm": 47, "550 nm": 51, "633 nm": 55, "650 nm": 56}, "permittivity_at_633_nm": {"ε1": -3.2, "ε2": 17}, "interband_ε2": {"0.5 eV": 70, "0.75 eV": 38, "1 eV": 37, "1.25 eV": 30, "1.5 eV": 25, "2 eV": 17, "3 eV": 11, "5 eV": 7.0}, "plasmonic_quality_−ε1/ε2_at_633_nm": 0.19, "colour_CIELAB": {"L*": 77, "a*": 2, "b*": 4, "C*": 5}, "sunlight_absorbed_by_an_opaque_piece_percent": 42, "daylight_through_a_10_nm_film_percent": 30, "width_of_hyperbolic_range_eV": 0.0, "absorption_of_a_small_sphere_in_water_um2_per_um3": {"400 to 700 nm": 19, "700 to 1350 nm": 5.4}, "mean_interband_ε2_from_800_to_2500_nm": 37}, "structure": {"cell": {"a": 4.341, "c": 11.225}, "sites": [["La", "2g", 0, 0.5, 0.2644], ["Rh", "1a", 0, 0, 0], ["Rh", "1b", 0.5, 0.5, 0], ["Rh", "2g", 0, 0.5, 0.6424], ["Pt", "1c", 0.5, 0.5, 0.5], ["Sn", "1d", 0, 0, 0.5], ["Sn", "2g", 0, 0.5, 0.8732]], "relaxed_in": "r²SCAN", "starting_structure": "a calculated one from the Alexandria database"}, "ground_state": {"method": "r²SCAN", "program": "dft", "energy_above_hull_meV_per_atom": 98, "magnetic_order": "none"}, "notes_on_the_results": {"notes": ["The free electrons' plasma energy is 3.17 eV (3.6 across c and 2.0 along c). The plasmon is given for light polarised across c, where the crystal conducts best. That polarisation's ε₁ first rises through zero at 4.49 eV, but with an ε₂ of 7.4 that is too damped to count as a plasmon. The lowest zero that is sharp, or has little loss, is the plasmon at 11.75 eV.", "For light polarised across c, the ε₂ of the transitions between bands is already over 1 at 0.3 eV, the lowest energy that is looked at, so no onset is given. A clear window, in which it stays under 1 just above the plasmon, is looked for only where the plasmon lies under 5 eV.", "The absorption of a small sphere of it in water has no strong, clear peak between 0.5 and 5 eV, but rises to 65 μm² per μm³ by 5 eV. The sphere's plasmon needs ε₁ near −3.5 and a small ε₂.", "From 3.48 eV to 4.35 eV, ε₁ is negative for one polarisation and positive for another, and that is the widest of several such stretches. But to count as hyperbolic it has to be larger in size than ε₂ in both, and no such range is 0.05 eV wide. Within that stretch it comes nearest at 3.87 eV, where ε is −0.87 + 8.8i across c and 1.0 + 9.6i along c."]}, "run_times": {"this_property": ["r²SCAN single point with independent-particle optics (10 atoms, 294 k-points, 147-point k-mesh for the optics, 189 bands, k·p interpolation between the k-points): 2.5 min on 4 vCPUs (Intel Xeon)."]}}